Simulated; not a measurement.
{"material": "amorphous SiO₂/largely crystalline HfO₂ with an oxide layer of 75% Ba and 25% Mg", "family": "dipole layers between amorphous silica and largely crystalline hafnia", "design": {"dopant": "Ba", "codopant": "Mg", "share": 25}, "added_cations_1e14_per_cm2": {"Ba": 5.44, "Mg": 1.81}, "method": "Learned potentials made this structure. NEP89 quenched the two films, and PET-MAD relaxed them, and then, with every mass set to 25 u, melted the middle of the stack at 5000 K, held it at 3200 K for 4.5 ps, cooled it to 1400 K in 9 ps and then to 100 K, and relaxed it. r²SCAN at 500 eV (PAW, Γ point, dipole correction) then relaxed it for up to 12 steps, towards 0.12 eV/Å. Atoms tagged 0 stayed where the potentials put them, and those tagged 2 moved as one body. The undoped stacks' and crystalline oxides' values were calculated beforehand in the DFT code, with the same PAW files. A threshold shift is the vacuum step of a blank, which is the same stack with a layer of HfO₂, less this stack's.", "check_against_measurements": "This method missed its check: for six elements, differences between mean shifts were 0.32 V off, where 0.25 was allowed and predicting no change gives 0.44. That supports a large change's direction, and not its size. The other quantities are unchecked. No measured shift was compared for Ba.", "limits": "There is no silicon channel, gate metal or fixed charge, and the layer was put at the interface by hand. The potentials have no explicit long-range electrostatics. PET-MAD's energies favour large dipoles more than r²SCAN's do, so it probably exaggerates differences between layers. The slab's free faces can set its gap. The melt's height is fixed by an assumed volume for each oxide, which the added thickness mostly repeats.", "note": "This is one small glass. Its step scatters from glass to glass by 0.6 to 1.2 V, depending on the layer, so only the mean of many is a prediction. A state's shares are as the DFT code divides it among the atoms, and another division would give other shares.", "zero_of_the_shifts": "The blank only adds HfO₂ to HfO₂, which should shift nothing, yet its vacuum step lies 0.26 ± 0.05 V from that of the stack with no layer, for an unknown cause. So the zero of these shifts is unsure by about that much, and those from the blank were mostly more negative than the measured ones.", "threshold_shift_of_all_cells_V": {"mean": -1.314, "standard_error": 0.082, "cells": 126, "mean_from_the_stack_with_no_layer": -1.048}, "r2SCAN": {"vacuum_step_hafnia_less_silica_eV": -1.423, "slab_gap_eV": 3.486, "highest_filled_state_shares": {"O": 0.94, "Si": 0.03, "Hf": 0.0, "Ba": 0.03, "Mg": 0.0}, "lowest_empty_state_shares": {"O": 0.39, "Si": 0.0, "Hf": 0.61, "Ba": 0.0, "Mg": 0.0}, "threshold_shift_V": -0.07, "largest_force_left_eV_per_angstrom": 0.091, "dopants": {"Ba": {"effective_coordination_number": 5.39, "oxygen_bond_angstrom": 2.693, "share_of_its_oxygens_on_Si": 0.57, "share_of_its_oxygens_on_Hf": 0.48}, "Mg": {"effective_coordination_number": 3.47, "oxygen_bond_angstrom": 1.967, "share_of_its_oxygens_on_Si": 0.67, "share_of_its_oxygens_on_Hf": 0.17}}, "Si_O_Si_bridges": 43, "oxygens_on_one_Si": 10, "O_O_bonds": 0}, "HSE06_on_that_structure": {"vacuum_step_hafnia_less_silica_eV": -1.605, "slab_gap_eV": 4.467}, "structure_from_the_learned_potentials": {"cell_angstrom": [10.5, 10.5, 29.0], "elements": "O Si Si O O Si Si O O Si O O Si O O O O O Si O O O O O O O O O Si O O Si O O O Si Si O O O Si O O O Si O O Si O O Si Si Si O Si O O O O Si O O Si Si Si O Si Si O O O O Hf Hf O Hf Hf O O O Hf Hf O O O O O O O O O O Hf O O O Hf Hf Hf O O O O O O Hf O Hf O O O O O O O O O Hf Hf Hf O O O Hf O O O Hf O O Hf Hf Hf O O Hf O O Hf O O Hf O Hf Ba O O Mg Ba O O Ba O O O Ba Ba O Mg Ba", "tags": "1000101111101001001100001010101011101111000010000101110001101010001001101211121122121222121222211212211122211212112222212111111212112122221111221111111111111111", "positions_angstrom": [[10.224, 0.242, 9.587], [2.773, 7.508, 5.935], [5.548, 6.995, 6.739], [3.584, 1.217, 7.68], [2.286, 2.23, 9.81], [3.217, 6.475, 8.445], [10.17, 5.259, 10.501], [3.023, 5.886, 12.623], [3.235, 10.343, 9.98], [7.202, 7.01, 14.775], [8.308, 2.508, 9.05], [2.497, 7.604, 7.534], [1.609, 3.038, 11.019], [8.548, 8.969, 5.777], [0.393, 4.509, 6.513], [1.2, 10.261, 11.774], [6.854, 7.806, 7.251], [10.115, 5.268, 8.876], [3.536, 1.315, 9.295], [2.486, 3.183, 12.389], [9.142, 8.653, 8.347], [6.147, 5.694, 5.977], [2.276, 0.732, 5.547], [8.913, 0.657, 7.314], [1.09, 4.531, 10.768], [10.33, 0.14, 5.17], [0.265, 2.15, 11.391], [8.212, 4.478, 7.221], [10.456, 0.598, 11.137], [4.796, 1.503, 5.397], [8.994, 4.234, 11.01], [2.027, 4.667, 6.467], [2.855, 6.788, 9.961], [9.069, 0.134, 11.878], [4.926, 2.073, 9.681], [0.05, 9.358, 8.768], [5.167, 3.725, 9.425], [5.733, 6.976, 14.143], [6.515, 10.153, 12.128], [3.372, 4.278, 14.593], [6.69, 4.342, 6.678], [7.545, 0.778, 5.054], [4.416, 7.71, 5.783], [2.776, 3.269, 6.057], [7.518, 0.542, 11.323], [5.593, 3.934, 7.82], [2.401, 5.958, 5.499], [9.656, 5.201, 7.329], [9.346, 6.672, 6.718], [7.499, 2.158, 11.562], [8.824, 0.057, 5.782], [3.591, 6.88, 11.395], [2.188, 9.362, 10.791], [1.092, 8.648, 9.784], [1.202, 10.078, 5.875], [2.55, 5.073, 7.955], [4.798, 6.534, 8.099], [2.967, 8.383, 11.818], [4.061, 4.492, 10.201], [6.364, 1.635, 5.81], [6.584, 4.146, 10.201], [6.475, 1.238, 7.393], [7.896, 3.255, 10.418], [3.366, 1.736, 6.164], [7.773, 1.135, 8.376], [0.888, 9.844, 7.465], [2.379, 4.506, 13.33], [8.456, 7.984, 7.043], [6.737, 3.186, 5.566], [5.162, 6.864, 11.357], [7.449, 0.207, 9.697], [1.851, 8.677, 5.281], [9.679, 0.649, 18.356], [4.616, 2.203, 23.521], [8.186, 9.638, 18.207], [6.418, 0.318, 18.327], [1.09, 3.718, 19.779], [2.865, 1.054, 23.945], [8.113, 4.373, 17.938], [2.592, 7.538, 19.535], [2.863, 10.12, 22.417], [6.368, 10.119, 22.416], [6.449, 0.84, 16.5], [4.616, 3.456, 21.939], [7.819, 8.501, 14.45], [6.368, 8.746, 23.886], [9.866, 8.745, 23.897], [8.127, 8.708, 21.934], [1.182, 10.325, 18.333], [2.864, 6.307, 23.946], [5.456, 2.294, 14.376], [4.616, 0.731, 22.13], [9.863, 4.865, 22.422], [8.115, 5.984, 22.126], [6.367, 1.054, 23.944], [6.012, 4.29, 16.227], [3.101, 0.746, 18.398], [4.615, 7.453, 23.518], [6.398, 5.585, 17.83], [1.108, 8.707, 21.934], [8.118, 3.458, 21.937], [10.165, 7.705, 19.193], [4.339, 4.389, 18.06], [10.182, 2.426, 19.174], [1.115, 0.734, 22.128], [2.862, 4.867, 22.424], [4.614, 5.981, 22.131], [4.462, 3.395, 19.808], [4.915, 6.87, 18.654], [6.367, 3.495, 23.892], [2.971, 9.957, 20.29], [8.118, 0.734, 22.125], [6.345, 4.274, 20.086], [2.532, 6.722, 16.578], [1.114, 3.456, 21.942], [2.861, 8.746, 23.885], [6.365, 6.306, 23.944], [8.118, 2.201, 23.519], [6.365, 4.868, 22.421], [4.477, 3.088, 15.798], [4.617, 8.706, 21.934], [0.97, 5.0, 13.898], [9.857, 10.002, 20.324], [8.293, 8.39, 19.785], [3.374, 1.619, 16.676], [4.54, 9.723, 18.149], [9.834, 4.679, 20.357], [8.117, 7.453, 23.517], [0.287, 7.526, 14.656], [9.861, 3.493, 23.895], [1.101, 8.898, 19.82], [4.491, 8.51, 19.753], [1.112, 7.454, 23.518], [2.588, 2.316, 19.536], [9.862, 6.302, 23.946], [9.866, 10.115, 22.419], [9.865, 1.05, 23.946], [1.113, 5.982, 22.13], [8.292, 3.495, 19.686], [5.0, 1.61, 19.107], [1.267, 4.88, 18.224], [2.983, 5.976, 18.26], [2.865, 3.496, 23.897], [1.115, 2.2, 23.524], [5.636, 4.656, 12.834], [6.349, 9.473, 20.172], [9.923, 6.547, 11.408], [9.994, 6.236, 13.397], [9.892, 6.337, 17.082], [7.825, 1.626, 19.033], [7.233, 6.735, 16.408], [5.504, 9.989, 14.513], [2.923, 4.754, 20.329], [9.645, 0.999, 16.485], [8.154, 5.876, 14.002], [7.95, 2.802, 15.654], [7.369, 7.763, 11.537], [7.526, 6.775, 19.134], [1.967, 6.657, 14.8], [9.951, 9.79, 14.546]]}, "structure_after_r2SCAN": {"cell_angstrom": [10.5, 10.5, 29.0], "elements": "O Si Si O O Si Si O O Si O O Si O O O O O Si O O O O O O O O O Si O O Si O O O Si Si O O O Si O O O Si O O Si O O Si Si Si O Si O O O O Si O O Si Si Si O Si Si O O O O Hf Hf O Hf Hf O O O Hf Hf O O O O O O O O O O Hf O O O Hf Hf Hf O O O O O O Hf O Hf O O O O O O O O O Hf Hf Hf O O O Hf O O O Hf O O Hf Hf Hf O O Hf O O Hf O O Hf O Hf Ba O O Mg Ba O O Ba O O O Ba Ba O Mg Ba", "tags": "1000101111101001001100001010101011101111000010000101110001101010001001101211121122121222121222211212211122211212112222212111111212112122221111221111111111111111", "positions_angstrom": [[10.24, 0.252, 9.575], [2.773, 7.508, 5.935], [5.548, 6.995, 6.739], [3.584, 1.217, 7.68], [2.29, 2.243, 9.785], [3.217, 6.475, 8.445], [10.212, 5.27, 10.484], [3.109, 5.914, 12.635], [3.243, 10.351, 9.979], [7.54, 6.979, 14.559], [8.341, 2.51, 9.021], [2.497, 7.604, 7.534], [1.641, 3.047, 11.013], [8.548, 8.969, 5.777], [0.393, 4.509, 6.513], [1.207, 10.271, 11.762], [6.854, 7.806, 7.251], [10.115, 5.268, 8.876], [3.542, 1.324, 9.292], [2.557, 3.165, 12.353], [9.142, 8.653, 8.347], [6.147, 5.694, 5.977], [2.276, 0.732, 5.547], [8.913, 0.657, 7.314], [1.123, 4.537, 10.764], [10.33, 0.14, 5.17], [0.293, 2.166, 11.401], [8.212, 4.478, 7.221], [10.47, 0.621, 11.12], [4.796, 1.503, 5.397], [9.022, 4.261, 10.996], [2.027, 4.667, 6.467], [2.858, 6.79, 9.96], [9.08, 0.175, 11.859], [4.93, 2.088, 9.68], [0.05, 9.358, 8.768], [5.184, 3.735, 9.419], [6.027, 6.959, 14.018], [6.515, 10.193, 12.1], [3.654, 4.198, 14.474], [6.69, 4.342, 6.678], [7.545, 0.778, 5.054], [4.416, 7.71, 5.783], [2.776, 3.269, 6.057], [7.526, 0.579, 11.313], [5.593, 3.934, 7.82], [2.401, 5.958, 5.499], [9.656, 5.201, 7.329], [9.346, 6.672, 6.718], [7.542, 2.194, 11.525], [8.824, 0.057, 5.782], [3.64, 6.896, 11.366], [2.196, 9.366, 10.781], [1.096, 8.65, 9.78], [1.202, 10.078, 5.875], [2.55, 5.073, 7.955], [4.798, 6.534, 8.099], [2.969, 8.381, 11.814], [4.098, 4.525, 10.199], [6.364, 1.635, 5.81], [6.624, 4.16, 10.139], [6.475, 1.238, 7.393], [7.938, 3.279, 10.376], [3.366, 1.736, 6.164], [7.773, 1.135, 8.376], [0.888, 9.844, 7.465], [2.534, 4.458, 13.337], [8.456, 7.984, 7.043], [6.737, 3.186, 5.566], [5.203, 6.934, 11.3], [7.456, 0.218, 9.693], [1.851, 8.677, 5.281], [10.279, 0.669, 17.969], [5.228, 2.161, 23.097], [8.823, 9.617, 17.776], [7.043, 0.294, 17.936], [1.696, 3.716, 19.361], [3.477, 1.013, 23.521], [8.683, 4.3, 17.525], [3.189, 7.516, 19.12], [3.474, 10.078, 21.994], [6.98, 10.077, 21.992], [7.113, 0.782, 16.105], [5.227, 3.414, 21.515], [8.137, 8.424, 14.066], [6.98, 8.704, 23.462], [10.478, 8.703, 23.473], [8.738, 8.666, 21.51], [1.768, 10.301, 17.921], [3.475, 6.265, 23.522], [5.837, 2.332, 14.122], [5.228, 0.689, 21.706], [10.475, 4.823, 21.998], [8.727, 5.942, 21.702], [6.978, 1.012, 23.52], [6.539, 4.299, 15.858], [3.696, 0.679, 18.033], [5.227, 7.412, 23.094], [6.954, 5.508, 17.513], [1.719, 8.666, 21.51], [8.73, 3.416, 21.513], [10.767, 7.668, 18.782], [4.857, 4.324, 17.64], [10.774, 2.407, 18.845], [1.726, 0.693, 21.705], [3.474, 4.825, 22.0], [5.226, 5.939, 21.707], [5.036, 3.355, 19.398], [5.485, 6.79, 18.31], [6.979, 3.454, 23.468], [3.583, 9.919, 19.867], [8.729, 0.692, 21.702], [6.925, 4.25, 19.639], [3.142, 6.868, 16.181], [1.726, 3.414, 21.518], [3.473, 8.705, 23.462], [6.977, 6.264, 23.521], [8.729, 2.159, 23.096], [6.977, 4.826, 21.997], [4.925, 3.096, 15.578], [5.228, 8.664, 21.51], [1.149, 4.959, 13.946], [10.467, 9.969, 19.914], [8.902, 8.363, 19.363], [3.96, 1.443, 16.263], [5.165, 9.668, 17.727], [10.444, 4.678, 19.927], [8.729, 7.412, 23.093], [0.627, 7.582, 14.459], [10.473, 3.451, 23.472], [1.69, 8.864, 19.396], [5.104, 8.468, 19.342], [1.724, 7.412, 23.094], [3.176, 2.29, 19.11], [10.474, 6.26, 23.522], [10.477, 10.074, 21.996], [10.477, 1.008, 23.523], [1.725, 5.94, 21.706], [8.904, 3.459, 19.281], [5.589, 1.588, 18.668], [1.886, 4.843, 17.775], [3.553, 5.994, 17.813], [3.477, 3.454, 23.473], [1.726, 2.159, 23.1], [5.827, 4.726, 12.735], [6.96, 9.447, 19.75], [10.024, 6.593, 11.337], [10.249, 6.282, 13.287], [10.402, 6.207, 16.731], [8.42, 1.582, 18.692], [7.69, 6.803, 16.185], [5.662, 9.972, 14.497], [3.519, 4.73, 19.915], [10.215, 1.172, 16.148], [8.439, 5.779, 13.85], [8.439, 2.854, 15.091], [7.464, 7.834, 11.465], [8.131, 6.729, 18.79], [2.368, 6.842, 14.463], [10.177, 9.799, 14.389]]}, "run_times": ["melt and quench of 2 cells with the learned potential PET-MAD, 64 runs (160 atoms): 1,938 to 5,224 s each on 4 vCPUs (AMD EPYC, Intel Xeon).", "r²SCAN relaxation, 127 runs (160 atoms): 118 to 1,087 s each on 16 vCPUs (AMD EPYC, Intel Xeon).", "HSE06 single point, 4 runs (160 atoms): 480 to 941 s each on 16 vCPUs (AMD EPYC, Intel Xeon)."]}